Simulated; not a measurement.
{"material": "amorphous La₀.₈Be₀.₂O₁.₄ on 4H-SiC", "family": "amorphous insulators on GaN and silicon carbide", "design": {"channel": "4H-SiC", "host": "La", "guest": "Be", "share": 0.2, "nitrogen": 0}, "what": "one cell of amorphous La₀.₈Be₀.₂O₁.₄", "formula": "Be8La32O56", "method": "Quenched from the melt with the learned potential PET-MAD, which also gave the vibrations, and relaxed with its cell in r²SCAN (our DFT code). The gap with vibrations is from one snapshot, so its difference from the gap at rest is noisy. A gap is at Γ. It passes over one filled level for every 20 anions, and up to as many empty ones that are spread over fewer than ten atoms. The optical permittivity is from r²SCAN in VASP.", "check_against_measurements": {"summary": "Barriers for holes were compared with 18 photoemission values from three groups, mostly of simple oxides on GaN. A change of insulator within one group's values was 0.63 eV off, against 1.03 eV for predicting no change, but among the metal oxides alone it was hardly better than predicting no change. Barriers for electrons failed the same check (1.6 eV off, no better than no change), and oxynitrides, the interface's own dipole and the other properties are unchecked.", "properties": {"barrier for holes": {"bar": "missed, with an error in a change of 0.63 eV, where 0.5 was allowed and predicting no change gives 1.03", "least_change_taken_as_resolved": "0.65 eV"}}, "failed": {"barrier for electrons": "an error in a change of 1.63 eV, against a bar of 0.50 and 1.60 for predicting no change"}}, "known_limit": "Against 12 measured cases on GaN and SiC, ten of this method's conduction edges were within about 0.8 eV, as often high as low. MgO's was about 3 eV too low, and that of an oxide of Al and Ti 1.5 eV too high. So a change in the barrier for electrons between insulators was no better than predicting none.", "caveats": ["By our own rule, a cell is partly crystallised if its cations' strongest Bragg peak is over half a perfect crystal's. Glassy ones have 0.15 to 0.4 of it, and some lie between.", "The hybrid's gaps of these glasses can miss those of real films by about 2 eV either way. Silica's is 9.9 eV against a measured 8.9 (Afanas'ev and Stesmans, 2000), and MgO's barriers on GaN are 2.3 eV for holes and 0.1 for electrons, against a measured 1.2 and 2.8 (Supardan and colleagues, 2019)."], "quench_ps": 13.8, "partly_crystallised": false, "density_g_cm3": 5.48, "optical_permittivity_zz": 3.764, "gap_ev": {"r2scan": 3.668, "hse06": 4.692, "dielectric_dependent_pbe0": 5.567, "dielectric_dependent_pbe0_with_vibrations": 5.444}, "cations": {"Be": {"anions_around": 3.375, "median_bond_angstrom": 1.557}, "La": {"anions_around": 6.25, "median_bond_angstrom": 2.462}}, "largest_force_left_ev_angstrom": 0.048, "structure_from_learned_potential": {"lattice_angstrom": [[11.636, 0.0, 0.0], [0.0, 11.636, 0.0], [0.0, 0.0, 11.636]], "sites_fractional": [["O", 0.7188, 0.1681, 0.0954], ["La", 0.4985, 0.3215, 0.7377], ["La", 0.1866, 0.3058, 0.281], ["O", 0.49, 0.9098, 0.9263], ["La", 0.0398, 0.6245, 0.7352], ["La", 0.158, 0.7344, 0.0139], ["O", 0.4064, 0.0972, 0.1676], ["O", 0.7284, 0.1811, 0.3649], ["O", 0.3862, 0.3971, 0.35], ["O", 0.9663, 0.8037, 0.0483], ["La", 0.6866, 0.3891, 0.0153], ["O", 0.082, 0.5684, 0.1402], ["La", 0.7356, 0.0709, 0.5257], ["O", 0.6272, 0.2306, 0.6036], ["La", 0.8566, 0.2718, 0.2406], ["Be", 0.6279, 0.6041, 0.9093], ["La", 0.8707, 0.7765, 0.5407], ["O", 0.1573, 0.8402, 0.8188], ["La", 0.6865, 0.5439, 0.6401], ["O", 0.1967, 0.6098, 0.8691], ["La", 0.5641, 0.8072, 0.4156], ["Be", 0.9724, 0.4803, 0.1626], ["O", 0.9646, 0.2425, 0.6473], ["O", 0.5986, 0.5853, 0.0405], ["O", 0.3475, 0.7071, 0.1213], ["La", 0.587, 0.0878, 0.9469], ["O", 0.7263, 0.9246, 0.3626], ["O", 0.2608, 0.1135, 0.352], ["La", 0.6108, 0.056, 0.246], ["O", 0.1048, 0.4203, 0.9443], ["Be", 0.2082, 0.4804, 0.88], ["O", 0.507, 0.4581, 0.5823], ["O", 0.5743, 0.9696, 0.557], ["O", 0.6687, 0.7335, 0.5819], ["O", 0.3856, 0.9035, 0.695], ["O", 0.1386, 0.4495, 0.4125], ["O", 0.886, 0.5645, 0.6228], ["O", 0.6541, 0.2546, 0.8608], ["La", 0.5756, 0.8599, 0.7318], ["La", 0.1637, 0.2808, 0.7218], ["La", 0.255, 0.8002, 0.5778], ["Be", 0.2841, 0.0636, 0.1224], ["O", 0.6569, 0.7297, 0.8772], ["O", 0.0112, 0.2291, 0.3728], ["O", 0.0947, 0.867, 0.3053], ["La", 0.4405, 0.5121, 0.1855], ["O", 0.4836, 0.1442, 0.3763], ["La", 0.3893, 0.0696, 0.5443], ["La", 0.7504, 0.5603, 0.2943], ["O", 0.9122, 0.0698, 0.1618], ["O", 0.92, 0.0334, 0.879], ["O", 0.0401, 0.3475, 0.132], ["O", 0.1545, 0.113, 0.8415], ["O", 0.6773, 0.3903, 0.2328], ["O", 0.6319, 0.4968, 0.8313], ["La", 0.0763, 0.0439, 0.418], ["Be", 0.3802, 0.1261, 0.296], ["O", 0.3017, 0.3968, 0.8324], ["O", 0.5655, 0.6411, 0.2972], ["O", 0.1194, 0.4599, 0.6466], ["Be", 0.9741, 0.3836, 0.9984], ["O", 0.4949, 0.356, 0.0628], ["O", 0.9233, 0.975, 0.5457], ["O", 0.6965, 0.006, 0.7983], ["La", 0.3018, 0.8496, 0.2612], ["O", 0.9317, 0.4703, 0.2943], ["Be", 0.1364, 0.4505, 0.0814], ["La", 0.3063, 0.9735, 0.8663], ["O", 0.274, 0.6657, 0.4205], ["La", 0.0371, 0.9677, 0.7251], ["O", 0.184, 0.9968, 0.5785], ["O", 0.07, 0.7261, 0.5611], ["O", 0.891, 0.7107, 0.3483], ["La", 0.0851, 0.6303, 0.344], ["O", 0.3289, 0.2668, 0.6084], ["La", 0.8253, 0.8522, 0.9113], ["O", 0.5059, 0.8826, 0.2338], ["La", 0.3348, 0.2831, 0.998], ["O", 0.9133, 0.7984, 0.7428], ["O", 0.262, 0.4259, 0.1245], ["O", 0.7447, 0.4513, 0.465], ["O", 0.9174, 0.2784, 0.9338], ["La", 0.5365, 0.7769, 0.0685], ["La", 0.5817, 0.3296, 0.4224], ["La", 0.0404, 0.1349, 0.0102], ["La", 0.3114, 0.4757, 0.5153], ["O", 0.7323, 0.9446, 0.081], ["Be", 0.7968, 0.0619, 0.0964], ["O", 0.8784, 0.4653, 0.0629], ["O", 0.2474, 0.9445, 0.0753], ["O", 0.4211, 0.1539, 0.8568], ["La", 0.8236, 0.1912, 0.7852], ["La", 0.9591, 0.3978, 0.5124], ["O", 0.3723, 0.8891, 0.4426], ["La", 0.9004, 0.8687, 0.2226], ["O", 0.2069, 0.1692, 0.1115]]}, "structure_after_r2scan": {"lattice_angstrom": [[11.44, -0.024, -0.038], [-0.024, 11.889, -0.518], [-0.038, -0.518, 12.083]], "sites_fractional": [["O", 0.7212, 0.1629, 0.0967], ["La", 0.5081, 0.317, 0.7469], ["La", 0.1949, 0.3029, 0.2898], ["O", 0.4935, 0.9079, 0.9106], ["La", 0.0749, 0.6482, 0.6894], ["La", 0.1229, 0.6757, 0.0355], ["O", 0.4097, 0.0902, 0.1796], ["O", 0.7302, 0.1871, 0.3608], ["O", 0.392, 0.3826, 0.3706], ["O", 0.9554, 0.7854, 0.0368], ["La", 0.6895, 0.4119, 0.0086], ["O", 0.0712, 0.564, 0.1816], ["La", 0.739, 0.0805, 0.5124], ["O", 0.5887, 0.2054, 0.6038], ["La", 0.8529, 0.2683, 0.2397], ["Be", 0.6414, 0.6047, 0.8865], ["La", 0.8612, 0.7932, 0.5275], ["O", 0.1763, 0.8408, 0.7516], ["La", 0.6812, 0.5561, 0.6497], ["O", 0.1463, 0.5997, 0.8582], ["La", 0.5639, 0.8165, 0.3897], ["Be", 0.9653, 0.4712, 0.1879], ["O", 0.9495, 0.2252, 0.6549], ["O", 0.6233, 0.6101, 0.0127], ["O", 0.3133, 0.7386, 0.0958], ["La", 0.5867, 0.0929, 0.9448], ["O", 0.7313, 0.9355, 0.3447], ["O", 0.2603, 0.1117, 0.3476], ["La", 0.6168, 0.0496, 0.2348], ["O", 0.1143, 0.4434, 0.9888], ["Be", 0.1732, 0.4772, 0.8779], ["O", 0.5122, 0.4517, 0.6077], ["O", 0.5987, 0.9542, 0.548], ["O", 0.6647, 0.7106, 0.544], ["O", 0.4012, 0.935, 0.6816], ["O", 0.1401, 0.4474, 0.4203], ["O", 0.9331, 0.5923, 0.5391], ["O", 0.6659, 0.254, 0.8669], ["La", 0.5843, 0.8662, 0.7148], ["La", 0.1569, 0.2501, 0.7134], ["La", 0.2631, 0.8262, 0.5656], ["Be", 0.2984, 0.0922, 0.108], ["O", 0.6583, 0.7102, 0.8218], ["O", 0.0123, 0.2262, 0.3761], ["O", 0.0892, 0.8915, 0.2794], ["La", 0.4628, 0.4835, 0.2221], ["O", 0.4923, 0.1288, 0.3807], ["La", 0.4041, 0.0794, 0.547], ["La", 0.7464, 0.5586, 0.3559], ["O", 0.916, 0.0678, 0.1572], ["O", 0.9284, 0.0134, 0.885], ["O", 0.0467, 0.3496, 0.1532], ["O", 0.1503, 0.1039, 0.8373], ["O", 0.6527, 0.402, 0.2636], ["O", 0.649, 0.4846, 0.8247], ["La", 0.0749, 0.0471, 0.4226], ["Be", 0.385, 0.1223, 0.3047], ["O", 0.2684, 0.3953, 0.8279], ["O", 0.5665, 0.6367, 0.3007], ["O", 0.1072, 0.4297, 0.6471], ["Be", 0.9881, 0.3712, 0.0247], ["O", 0.4992, 0.3772, 0.0514], ["O", 0.9133, 0.9877, 0.5456], ["O", 0.7007, 0.0037, 0.8016], ["La", 0.2917, 0.8954, 0.2268], ["O", 0.9174, 0.4624, 0.31], ["Be", 0.1402, 0.4523, 0.1219], ["La", 0.3062, 0.9725, 0.8555], ["O", 0.2421, 0.6352, 0.5691], ["La", 0.0338, 0.965, 0.7098], ["O", 0.1839, 0.0405, 0.5834], ["O", 0.0676, 0.7947, 0.5234], ["O", 0.8811, 0.7174, 0.3372], ["La", 0.0641, 0.6219, 0.382], ["O", 0.3354, 0.2594, 0.6187], ["La", 0.8269, 0.8442, 0.9008], ["O", 0.5101, 0.8745, 0.2085], ["La", 0.3211, 0.3168, 0.9905], ["O", 0.913, 0.7931, 0.7259], ["O", 0.2694, 0.4365, 0.1586], ["O", 0.7459, 0.43, 0.5045], ["O", 0.9545, 0.2639, 0.9458], ["La", 0.5107, 0.7718, 0.042], ["La", 0.5776, 0.3199, 0.4408], ["La", 0.0586, 0.1077, 0.0171], ["La", 0.3007, 0.4522, 0.5515], ["O", 0.7353, 0.943, 0.0692], ["Be", 0.8016, 0.0572, 0.0904], ["O", 0.8787, 0.4443, 0.0836], ["O", 0.2408, 0.9859, 0.0513], ["O", 0.4165, 0.1623, 0.8745], ["La", 0.841, 0.1774, 0.8063], ["La", 0.9607, 0.3815, 0.516], ["O", 0.367, 0.8784, 0.4117], ["La", 0.896, 0.8634, 0.2128], ["O", 0.2281, 0.1985, 0.1046]]}, "run_times": ["r²SCAN and HSE06 on the channel's crystal in our DFT code (8 atoms): 8 s on 16 vCPUs (Intel Xeon).", "melt, quench and vibrations of the glass with PET-MAD, 6 runs (96 atoms): 1,559 to 2,398 s each on 4 vCPUs (AMD EPYC).", "r²SCAN relaxation of the glass in our DFT code, 6 runs (96 atoms): 263 to 1,312 s each on 16 vCPUs (Intel Xeon).", "levels of the glass in our DFT code, once with HSE06 and twice with dielectric-dependent PBE0, 6 runs (96 atoms): 370 to 572 s each on 16 vCPUs (Intel Xeon).", "melt and quench of the insulator on the channel with PET-MAD, 10 runs (276 atoms): 1,299 to 2,376 s each on 16 vCPUs (AMD EPYC).", "r²SCAN relaxation of the stack in our DFT code, 10 runs (372 atoms): 237 to 580 s each on 16 vCPUs (Intel Xeon)."]}